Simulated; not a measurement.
{"formula": "CaCd2Cl6", "space_group": "R3", "property": "relaxed structure and formation energy", "method": {"name": "r²SCAN+rVV10", "program": "dft"}, "notes": ["A learned potential took the relaxation's first steps, and DFT finished it. No distortion of lower symmetry was looked for, except any that an order of spins or orbitals brings, so the crystal may be unstable against one.", "The hull is built from a list of measured and predicted phases of these elements, in the same method. Most of those were relaxed by a learned potential and then loosely by DFT, which in a few left the potential's cell as it was.", "A label such as Cd1 counts that element's sites, in the structure's order.", "The formation energy is relative to fcc Ca, hcp Cd and Cl₂ molecules.", "Our list of phases has no other structure of this formula, so none was compared.", "The gap of a halide in r²SCAN+rVV10 is typically 25 to 35% too narrow, by our tests."], "values": {"formation_energy_eV_per_atom": -1.846, "energy_above_hull_meV_per_atom": 43, "cohesive_energy_eV_per_atom": 3.26, "band_gap_eV": 4.24, "gap_is_direct": false, "least_direct_gap_eV": 4.26, "density_g_per_cm3": 3.42, "volume_Å3_per_atom": 25.77, "magnetic_order": "none", "dimensions_of_bonding": 3, "is_polar": true, "nearest_neighbours_Å": {"Cd–Cl": 2.6, "Ca–Cl": 2.7}, "neighbours": {"Ca": "6 Cl (3 at 2.70 and 3 at 2.77 Å) [CaCl₆ octahedron, angles 85 to 98°]", "Cd1": "6 Cl (3 at 2.60 and 3 at 2.66 Å) [CdCl₆ octahedron, angles 83 to 96°]", "Cd2": "6 Cl (3 at 2.61 and 3 at 2.68 Å) [CdCl₆ octahedron, angles 83 to 98°]", "Cl1": "2 Cd at 2.60 and 2.61 Å and 1 Ca at 2.77 Å", "Cl2": "2 Cd at 2.66 and 2.68 Å and 1 Ca at 2.70 Å"}, "shortest_distances_of_other_pairs_Å": {"Cd–Cd": 3.44, "Ca–Cd": 3.86}, "lowest_mixture_of_other_formulas": [{"formula": "CdCl2", "space_group": "R-3m", "share_of_atoms": 0.667, "formation_energy_eV_per_atom": -1.429, "structure_is_from": "the Materials Project"}, {"formula": "CaCl2", "space_group": "Pbca", "share_of_atoms": 0.333, "formation_energy_eV_per_atom": -2.808, "structure_is_by_analogy": true}], "energy_above_that_mixture_meV_per_atom": 43}, "structure": {"cell": {"a": 6.656, "c": 18.138}, "sites": [["Ca", "3a", 0, 0, 0], ["Cd", "3a", 0, 0, 0.3113], ["Cd", "3a", 0, 0, 0.5012], ["Cl", "9b", 0.0051, 0.326, 0.9043], ["Cl", "9b", 0.0222, 0.6575, 0.0724]], "relaxed_in": "r²SCAN+rVV10", "before_relaxation": {"source": "a calculated one from the Alexandria database", "space_group": "R3", "cell": {"a": 6.812, "c": 18.514}, "sites": [["Ca", "3a", 0, 0, 0], ["Cd", "3a", 0, 0, 0.3123], ["Cd", "3a", 0, 0, 0.5032], ["Cl", "9b", 0.002, 0.3268, 0.9075], ["Cl", "9b", 0.0352, 0.6717, 0.0734]]}}, "notes_on_the_results": {"notes": ["Through its 6 Cl, Ca shares edges with 3 Cd, and corners with 6 Cd. Through its 6 Cl, Cd1 shares a face with 1 Cd, edges with 3 Ca, and corners with 3 Cd (Cd–Cl–Cd 126°). Through its 6 Cl, Cd2 shares a face with 1 Cd, and corners with 6 Ca and 3 Cd (Cd–Cl–Cd 126°).", "The CaCl₂ in the mixture lies 10 meV per atom below a measured form, which is in space group Pnnm (COD 1011280).", "No moments survive from a start with parallel spins.", "The band gap is indirect, from a point near k = (0, 0, 0.4) to Γ. At their nearest, the two edges' k-points lie 0.14 Å⁻¹ apart. The least direct gap lies at Γ. Here k is in the reciprocal axes of the conventional cell."], "on_the_method": {"known_error": "On compounds with a large volume per atom in our tests, it missed measured formation enthalpies by 0.06 eV per atom and volumes by 1.7% on average. Its competing phases and elements may have used any of our builds. Put on one zero, their energies agreed within 0.13 meV per atom in nine of ten, but about one magnetic run in fifty ended in another state."}}, "run_times": {"relaxation_and_ground_state": ["The learned potential PET-MAD, first guess at the structure, which DFT may not use (9 atoms): 7 s on 4 vCPUs (AMD EPYC).", "r²SCAN+rVV10 single point, 2 runs (9 atoms): 16 s (50 k-points, spin-polarised) and 20 s (196 k-points) on 4 vCPUs (Intel Xeon).", "r²SCAN+rVV10 relaxation (9 atoms, 50 k-points, 5 steps): 18 s on 4 vCPUs (Intel Xeon).", "r²SCAN+rVV10 single point with band energies (9 atoms, 50 k-points, bands at 64 k-points): 10 s on 16 vCPUs (Intel Xeon).", "r²SCAN+rVV10 single point with band energies (9 atoms, 50 k-points, bands at 33 k-points): 27 s on 4 vCPUs (Intel Xeon).", "Together these used 8.5 vCPU-minutes."]}}